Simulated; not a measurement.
{"material": "amorphous C₄₃Si₃₁H₂₆ at 2.373 g/cm³", "nominal_atomic_percent": {"C": 43.0, "H": 26.0, "Si": 31.0}, "how_its_cells_were_made": "Learned potentials (NEPs) cooled 6 melts of about 123 atoms (starting temperature 3500 to 4000 K) at 7.9 to 35 K/ps, at the stated density. Of several coolings of each, the amorphous one of lowest energy was annealed by the learned potential PET-MAD. The amorphous ones were 6 from the NEP fitted to PBEsol. VASP, in r²SCAN+rVV10 without spin, then relaxed each glass's atoms at 0 K. Springs hindered gas molecules from forming while it was hot. The density is an input. So fast a quench leaves far more dangling bonds than a real film has, and the composition may really crystallise or unmix.", "cell": "Number 3 of 6. One cell's values scatter about the glass's.", "atoms_in_the_cell": {"C": 52, "H": 32, "Si": 38}, "structure": {"method": "A learned potential's quench, last relaxed in r²SCAN+rVV10 by our DFT code.", "cubic_cell_side_angstrom": 10.646, "positions_angstrom": {"C": [[5.08, 0.56, 8.71], [7.5, 10.32, 4.49], [0.19, 7.93, 8.95], [2.15, 0.25, 9.54], [7.96, 8.5, 1.83], [2.09, 6.64, 4.62], [2.19, 0.93, 3.49], [1.51, 3.09, 8.28], [3.15, 3.85, 5.83], [10.19, 9.99, 0.32], [10.03, 2.64, 6.11], [6.04, 8.55, 7.28], [6.1, 8.8, 10.36], [3.22, 8.66, 7.26], [2.56, 0.72, 6.54], [5.08, 6.39, 6.11], [7.82, 6.56, 4.28], [4.82, 0.88, 10.22], [9.3, 4.51, 8.65], [8.15, 9.14, 8.73], [4.82, 1.47, 4.59], [3.14, 9.18, 1.31], [3.91, 5.55, 8.54], [10.62, 9.25, 3.26], [3.71, 9.15, 4.64], [0.93, 5.52, 7.1], [0.72, 4.26, 4.0], [8.42, 9.66, 5.55], [3.03, 1.22, 2.14], [5.54, 2.65, 1.74], [5.67, 10.17, 2.68], [6.92, 6.25, 8.92], [10.45, 1.16, 5.47], [9.95, 1.42, 2.52], [7.17, 4.37, 6.39], [10.12, 2.28, 10.37], [8.07, 4.21, 1.21], [8.88, 6.94, 6.67], [9.09, 6.87, 5.11], [5.78, 3.62, 6.71], [5.57, 4.56, 3.83], [8.62, 7.49, 0.83], [1.59, 5.35, 10.38], [2.72, 6.3, 3.25], [6.62, 9.61, 3.68], [0.59, 8.77, 6.06], [10.35, 0.32, 8.05], [5.32, 7.35, 2.66], [6.94, 2.74, 9.51], [7.65, 0.8, 1.17], [7.56, 2.54, 3.98], [7.45, 1.48, 6.64]], "H": [[2.08, 1.95, 3.9], [10.46, 7.27, 9.73], [1.03, 6.84, 4.35], [1.9, 6.36, 0.03], [0.22, 5.04, 3.41], [6.34, 3.66, 9.62], [3.07, 7.93, 8.07], [2.84, 2.27, 1.88], [2.64, 7.13, 2.54], [8.12, 5.85, 3.49], [2.2, 4.64, 0.3], [8.68, 6.47, 1.21], [2.09, 9.18, 1.64], [6.62, 5.48, 9.63], [8.99, 4.59, 1.68], [0.06, 2.93, 0.39], [2.14, 5.51, 2.78], [3.24, 8.32, 0.63], [1.25, 8.08, 9.16], [1.42, 3.76, 3.32], [10.08, 2.5, 2.66], [4.7, 3.29, 1.46], [1.61, 9.95, 9.61], [5.16, 8.35, 0.04], [9.89, 5.29, 9.14], [7.54, 5.1, 0.86], [10.63, 3.54, 4.31], [0.55, 5.2, 0.04], [9.8, 6.07, 4.89], [4.32, 5.01, 9.4], [0.62, 10.12, 0.47], [0.98, 8.81, 3.28]], "Si": [[3.35, 10.5, 8.03], [4.3, 8.87, 2.79], [3.35, 0.34, 4.88], [9.06, 0.56, 6.6], [6.21, 1.76, 0.29], [3.3, 0.27, 0.44], [4.38, 4.84, 6.91], [4.68, 8.3, 6.11], [2.29, 8.27, 5.6], [6.8, 3.6, 2.66], [7.57, 7.74, 9.9], [2.03, 5.01, 8.59], [6.49, 5.59, 5.15], [10.6, 3.82, 7.42], [7.87, 8.52, 6.98], [6.97, 7.82, 3.19], [8.26, 2.98, 5.7], [1.7, 5.04, 5.44], [9.71, 8.84, 1.65], [5.44, 6.82, 7.95], [6.23, 2.06, 7.89], [8.2, 1.14, 3.0], [4.78, 3.27, 5.03], [6.77, 9.79, 1.15], [9.83, 8.63, 4.84], [2.39, 2.52, 6.82], [8.08, 5.48, 7.64], [0.79, 10.62, 6.6], [9.49, 0.95, 0.81], [9.88, 9.55, 9.17], [6.27, 9.7, 8.74], [4.55, 5.94, 3.2], [0.04, 7.25, 7.24], [0.35, 0.52, 3.68], [8.61, 3.39, 10.03], [6.6, 1.24, 5.03], [4.84, 1.26, 2.72], [0.72, 1.54, 9.12]]}}, "density": {"method": "It's an input.", "g_per_cm3": 2.37}, "pressure": {"method": "The static pressure at that density, in r²SCAN+rVV10 by our DFT code.", "known_error": "It was within 1.5 GPa of VASP's in 19 films. It depends on the quench, and isn't a prediction of a deposited film's stress.", "gpa": -0.3}, "thermal_conductivity": {"method": "Calculated by the harmonic theory of Allen and Feldman, in r²SCAN+rVV10 without spin, by our plane-wave PAW DFT code. That relaxed the cell's atoms again at its volume, to 0.003 eV/Å, and found its force constants by perturbation theory, at 500 eV and the k-point (¼, ¼, ¼). They were interpolated to 4×4×4 wavevectors, with the long-ranged forces of the Born charges. A mode's diffusivity sums its couplings to the others by the heat flux, and we gave that sum's delta function a Gaussian's standard deviation of 1.9 meV, which is four spacings of the lower half of the modes. The modes have Bose–Einstein statistics, and the structure is frozen at every temperature. Anharmonicity, the long free paths of sound waves, any electrons' heat and a film's interfaces are left out.", "known_error": "It failed its check, and can read far too low. For 17 films of silicon nitride, silicon and carbon at room temperature, it gave a median 0.7 of the measured value, and 0.4 to 1.0 for eight in ten. It told them apart no better than one constant does. Hydrogenated silicon came out at a third of the measured value, and a bulk diamond-like carbon at under a tenth. Three carbon films read 0.8 to 1.5 at room temperature, and 0.4 to 0.9 at 100 K.", "cautions": ["Some of these results are doubtful; see the notes after them."], "at_300_k_w_per_m_k": 0.998, "along_x_y_and_z_at_300_k_w_per_m_k": [1.02, 0.964, 1.01], "by_temperature_w_per_m_k": {"100 K": 0.393, "150 K": 0.622, "200 K": 0.79, "250 K": 0.911, "300 K": 0.998, "400 K": 1.11, "500 K": 1.18, "600 K": 1.22}, "notes_on_the_results": {"cautions": ["In this cell, halving or doubling the Gaussian changes the value at 100 K by 18%."]}}, "dielectric_response": {"method": "Perturbation theory in r²SCAN+rVV10 by our DFT code, on a shifted 2×2×2 mesh, with the ions' part from the harmonic modes at Γ. One soft mode can dominate that part in a cell.", "known_error": "These weren't checked against measurements, and defect levels in a quenched cell's gap can inflate them. In 16 cells the electronic constant was a median 7% above that of a method in VASP, and the static one 11%.", "electronic_dielectric_constant": 6.02, "static_dielectric_constant": 8.69, "mean_born_charges_e": {"C": -1.84, "H": 0.01, "Si": 2.51}}, "run_times": ["r²SCAN+rVV10 relaxation, perturbation theory with a field and Allen–Feldman sums in our DFT code (122 atoms): 736 s on 16 vCPUs (AMD EPYC)."]}